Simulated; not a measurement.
{"formula": "Ni2(O3)(SO4)", "space_group": "Pmn2_1", "property": "magnetic ordering temperature, exchange couplings and magnons", "method": {"name": "r²SCAN+U (U = 2.4 eV on Ni) fit to collinear orders' energies, with a classical Monte Carlo", "program": "The DFT code and UppASD 6.0.2", "known_error": "On oxides and fluorides with a U it was mostly too low, and came within a quarter of the measured ordering temperature for 7 of 9 in our first test but only 1 of 11 in a second, where it gave 0.1 to 2 times the measured one, and it was far too high for a ferromagnetic iodide."}, "notes": ["These values belong to the calculated collinear order, which may well not be the real one, and another order would have others.", "The couplings are from the energies of collinear orders, with the relaxed crystal held. 22 runs were made, in cells of up to 40 atoms. The k-meshes have 24 to 54 points.", "The model leaves out anisotropy, which can hold a collinear order against a small gain.", "The Curie–Weiss temperature is much rougher than an ordering temperature, and can have the wrong sign where couplings compete.", "A coupling's neighbours are the number of such pairs that an atom of its first site has, on average.", "With the same couplings, quantum spins S would have mean-field and Curie–Weiss temperatures (S + 1)/S times as large as these classical ones.", "With a U the couplings and magnons may still be too strong. Classical spins order too low, which can hide that in the temperature.", "The remaining notes are on the crystal's structure and ground state.", "In our tests on oxides of divalent Mn or Ni, the gap in r²SCAN with a U was mostly too narrow, by up to 1.8 eV.", "r²SCAN+U can choose the wrong magnetic order, or give one to a crystal that really has none."], "caution": "Some of these results are doubtful; see the notes after them.", "structure": {"cell": {"a": 8.008, "b": 6.266, "c": 4.122}, "sites": [["Ni", "4b", 0.1944, 0.1721, 0], ["S", "2a", 0, 0.5928, 0.1722], ["O", "2a", 0, 0.0022, 0.4001], ["O", "2a", 0, 0.3707, 1.0143], ["O", "2a", 0, 0.7576, 0.9254], ["O", "4b", 0.1526, 0.596, 0.3716], ["O", "4b", 0.1546, 0.1009, 0.5102]], "relaxed_in": "r²SCAN+U (U = 2.4 eV on Ni)", "starting_structure": "a calculated one from the Open Quantum Materials Database"}, "values": {"neel_temperature_K": null, "mean_field_temperature_K": null, "curie_weiss_temperature_K": -43, "model_keeps_the_order": false, "magnon_bandwidth_meV": null, "mean_spins_with_what_they_induce_μB": {"Ni": 2.0}, "chief_couplings": [{"pair": "Ni–Ni", "distance_Å": 3.11, "neighbours": 1, "spins": "opposed", "J_meV": -3.57}, {"pair": "Ni–Ni", "distance_Å": 3.11, "neighbours": 2, "spins": "half opposed", "J_meV": 1.65}, {"pair": "Ni–Ni", "distance_Å": 4.12, "neighbours": 2, "spins": "opposed", "J_meV": -3.23}, {"pair": "Ni–Ni", "distance_Å": 4.68, "neighbours": 2, "spins": "half opposed", "J_meV": -0.02}, {"pair": "Ni–Ni", "distance_Å": 4.89, "neighbours": 1, "spins": "opposed", "J_meV": -0.38}, {"pair": "Ni–Ni", "distance_Å": 4.99, "neighbours": 2, "spins": "half opposed", "J_meV": -0.11}, {"pair": "Ni–Ni", "distance_Å": 4.99, "neighbours": 2, "spins": "half opposed", "J_meV": 0.08}, {"pair": "Ni–Ni", "distance_Å": 5.17, "neighbours": 2, "spins": "parallel", "J_meV": -0.95}, {"pair": "Ni–Ni", "distance_Å": 6.1, "neighbours": 2, "spins": "half opposed", "J_meV": -0.97}, {"pair": "Ni–Ni", "distance_Å": 6.1, "neighbours": 2, "spins": "half opposed", "J_meV": -0.01}, {"pair": "Ni–Ni", "distance_Å": 6.27, "neighbours": 2, "spins": "opposed", "J_meV": -0.02}, {"pair": "Ni–Ni", "distance_Å": 6.4, "neighbours": 2, "spins": "parallel", "J_meV": -0.01}]}, "ground_state": {"method": "r²SCAN+U", "program": "dft", "energy_above_hull_meV_per_atom": 243, "magnetic_order": "antiferromagnetic"}, "notes_on_the_results": {"notes": ["They are fitted to E = −Σ J e·e over pairs of unit vectors, so a positive J favours parallel spins. There are 13 couplings, out to 7.0 Å, which take in those of longer bonds. Of the couplings, 1 is too small to tell from none, and taken as none. The fit has no separate term for one bond within that reach. The fit misses the energies by 0.01 meV per spin, where those energies span 13 meV per spin.", "All of one atom's couplings add up to: Ni +8.55 meV. In such a sum each counts as positive where it favours this order. In the model, parallel spins lie 9.8 meV per spin above this order, with the structure held.", "Cooled in UppASD, the model ends in a spiral or canted state, 0.33 meV per spin below this order. That gain is 7.2% of the cooled state's energy. In that state the Ni–Ni pairs at 3.11 Å that are opposed in this order have a mean cosine of −0.34, and the Ni–Ni pairs at 6.10 Å that are parallel in this order have a mean cosine of −0.31.", "In a classical Monte Carlo (UppASD) the cooled state orders at 12 K, against 36 K in mean field. Since that state isn't the collinear order that was calculated, neither of its temperatures is given as a value."]}, "run_times": {"this_property": ["r²SCAN+U single point, 18 runs (40 atoms, spin-polarised): from 16 s (24 k-points) to 50 s (30 k-points) on 16 vCPUs (AMD EPYC), summing to 7.1 min.", "r²SCAN+U single point, 4 runs (20 atoms, 54 k-points, spin-polarised): 35 to 52 s each on 4 vCPUs (AMD EPYC), summing to 2.9 min.", "UppASD, classical Heisenberg Monte Carlo temperature scan with the model's ground state (8 spins and 88 couplings per cell, supercells of some thousands of spins): 20 s on 16 vCPUs (AMD EPYC).", "Together these used 2.2 vCPU-hours."]}}